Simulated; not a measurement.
{"formula": "Tl2U2O7", "space_group": "C2/m", "property": "spin–orbit splittings at the band edges", "method": {"name": "r²SCAN with spin–orbit coupling", "program": "dft", "known_error": "In our tests on 11 semiconductors with no atom heavier than tellurium, r²SCAN's split-off energies were typically 5% under the measured ones (in Carrier and Wei, arXiv:cond-mat/0403409), while its gaps are usually too narrow, and its spin splittings have had only one test against measurement (Sakano et al., arXiv:1205.3005)."}, "notes": ["The bands, and so the gap, were made self-consistent with spin–orbit coupling, with no atom moved.", "The crystal has an inversion, which with time reversal keeps every level twofold, so no band's spins are split.", "The remaining notes are on the crystal's structure and ground state.", "Where empty 5f levels set the gap, that in r²SCAN can be far narrower than a hybrid functional's, and we haven't tested it against measurement.", "With spin–orbit coupling a gap in r²SCAN is usually too narrow, so it needn't be nearer the real one than the gap without."], "structure": {"cell": {"a": 14.393, "b": 4.325, "c": 6.926, "beta": 111.75}, "sites": [["Tl", "4i", 0.3861, 0, 0.545], ["U", "4i", 0.1478, 0, 0.9969], ["O", "2a", 0, 0, 0], ["O", "4i", 0.0984, 0, 0.7092], ["O", "4i", 0.1995, 0, 0.2892], ["O", "4i", 0.3086, 0, 0.0047]], "relaxed_in": "r²SCAN", "starting_structure": "a calculated one, made by putting other elements into a structure from the Materials Project or the Crystallography Open Database and relaxing it with the learned potential PET-OMat"}, "values": {"r²SCAN_gap_without_the_coupling_eV": 1.73, "r²SCAN_gap_with_the_coupling_eV": 1.27, "valence_top_at": "Γ", "conduction_bottom_at": "Γ", "valence_spin_splitting_meV": 0, "valence_spin_splitting_coefficient_α_eV_Å": 0, "conduction_spin_splitting_meV": 0, "conduction_spin_splitting_coefficient_α_eV_Å": 0}, "ground_state": {"method": "r²SCAN", "program": "dft", "energy_above_hull_meV_per_atom": 33, "magnetic_order": "none"}, "notes_on_the_results": {"notes": ["Without the coupling, neither edge is a threefold level that lies clear of the other bands, so no split-off energy is given.", "The remaining notes are on the crystal's structure and ground state.", "The crystal lies 33 meV per atom above another structure of this formula, one built by analogy with a form of Ba₂U₂O₇, in space group Imma."]}, "run_times": {"this_property": ["r²SCAN+SOC single point with band energies (11 atoms, 48 k-points, with a search for the band edges over many further k-points): 20 s on 16 vCPUs (Intel Xeon)."]}}